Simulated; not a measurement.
{"formula": "Zn(N3)2", "space_group": "C2", "property": "piezoelectric response", "method": {"name": "r²SCAN, from the Berry phases and stresses of strained cells, the Born charges and the vibrations at Γ, at 0 K", "program": "dft", "known_error": "In our tests of r²SCAN on three crystals like wurtzite, d₃₃ was 2 to 20% from the measured one, and a soft crystal's coefficients, or those whose electrons' and atoms' parts largely cancel, can be much further off."}, "notes": ["The coefficients are the independent ones of one domain, in Voigt's notation, with x along a and y in the plane of a and b. e is for a held strain, and d for a free crystal.", "The remaining notes are on the crystal's structure and ground state.", "r²SCAN makes azides too stable beside N₂. So an azide can seem stable though the real one would release energy by giving off N₂.", "The gap in r²SCAN is typically 20 to 30% too narrow, by our tests."], "caution": "Some of these results are doubtful; see the notes after them.", "structure": {"cell": {"a": 10.97, "b": 5.635, "c": 7.185, "beta": 117.37}, "sites": [["Zn", "4c", 0.1412, 0, 0.931], ["N", "2a", 0, 0.4399, 0], ["N", "2a", 0, 0.641, 0], ["N", "2a", 0, 0.8579, 0], ["N", "2b", 0, 0.1806, 0.5], ["N", "4c", 0.0848, 0.1899, 0.6738], ["N", "4c", 0.1555, 0.6727, 0.4965], ["N", "4c", 0.1875, 0.6871, 0.6706], ["N", "4c", 0.2191, 0.7072, 0.856]], "relaxed_in": "r²SCAN", "starting_structure": "a calculated one from the Materials Cloud three-dimensional crystals database, as copied in the data set Massive Atomic Diversity"}, "values": {"largest_longitudinal_e_C_per_m2": 0.26, "largest_longitudinal_d_pC_per_N": 20.2, "largest_shear_d_pC_per_N": null, "size_of_hydrostatic_d_pC_per_N": null, "largest_longitudinal_g_mV_m_per_N": 426, "largest_thickness_coupling_k2_percent": 5.0, "largest_shear_thickness_coupling_k2_percent": null, "largest_clamped_film_e31f_C_per_m2": 0.37, "largest_harvesting_figure_GPa": 3.4, "e_C_per_m2": {"e14": 0.21, "e16": -0.09, "e21": -0.07, "e22": -0.26, "e23": 0.23, "e25": 0.1, "e34": 0.13, "e36": 0.12}, "d_pC_per_N": null, "elastic_constants_GPa": {"C11": 38.5, "C12": 18.4, "C13": 5.7, "C22": 32.8, "C23": 11.8, "C33": 41.3, "C44": 6.4, "C55": 3.7, "C66": 14.2, "C15": -4.1, "C25": 2.4, "C35": 4.4, "C46": 1.0}}, "ground_state": {"method": "r²SCAN", "program": "dft", "energy_above_hull_meV_per_atom": 415, "magnetic_order": "none"}, "notes_on_the_results": {"notes": ["Strain coefficients, for a free crystal, as calculated but too unsure to count: d₁₄ = 33.9, d₁₆ = −8.7, d₂₁ = 12.5, d₂₂ = −20.0, d₂₃ = 4.1, d₂₅ = 50.1, d₃₄ = 19.0 and d₃₆ = 7.2 pC/N.", "The longitudinal e is largest in size along (x, y, z) = (−0.43, 0.88, 0.20), at −0.26 C/m². Of that, +0.03 comes from the electrons with the atoms held, and −0.29 from the atoms' shifts, to which the vibration at 225 cm⁻¹ (92% N, by kinetic energy) gives −0.22.", "A plate's most nearly longitudinal thickness vibration has a coupling k² of up to 5.0%, with the plate's normal along b. Along it, the static permittivity with the cell held is 4.2, and the stiffness against stretching is 33 GPa. A shear thickness vibration's k² is too unsure to count as a result, since a small error in the forces would change it by more than a quarter.", "In a film that its substrate holds in the plane, the transverse coefficient e₃₁,f, which is the charge on its faces for a stretch in the plane, is up to 0.37 C/m² in size, with the film's normal along b. With that normal, e₃₁,f is +0.37 C/m² for a stretch along (x, y, z) = (0.38, 0.00, 0.92), against +0.03 for one across that. Of the +0.37, −0.09 comes from the electrons with the atoms held, and +0.46 from the atoms' shifts, to which the vibration at 290 cm⁻¹ (54% N and 46% Zn, by kinetic energy) gives +0.31. The harvesting figure e₃₁,f²/ε is up to 3.4 GPa, with the normal along b, where the film's relative permittivity is 4.4.", "The strain coefficients d are too unsure to count one by one, since together they would change by more than a quarter with C₁₁, C₂₂, … C₆₆ each 1 GPa stiffer and the vibrations stiffer by their likely error. Most of that change comes from the elastic constants. So stiffened, the largest shear coefficient would be 35.6 pC/N. The largest longitudinal d is less sensitive, and is 20.2 pC/N in size, with the field along (x, y, z) = (−0.31, 0.91, 0.25). A plate's largest voltage coefficient g is less sensitive, and is 426 mV m/N in size, with the field along (x, y, z) = (−0.34, 0.90, 0.27). The hydrostatic coefficient is too unsure to count as a result, since a small error in the forces would change it by more than a quarter. For a field along the polar axis, in whichever sense gives the larger result, the least of the three principal strain coefficients is −20.0 pC/N.", "Those oversensitive figures came out as follows: the shear k² 17.4%, the largest shear coefficient 51.0 pC/N and the hydrostatic coefficient 3.4 pC/N."]}, "run_times": {"this_property": ["r²SCAN DFPT Γ-point phonons, permittivity and Born charges with their ground state (14 atoms, 48 k-points, further k-points of its own for the field's response): 36 s on 16 vCPUs (AMD EPYC).", "r²SCAN single point with Berry-phase polarisation, 9 runs (14 atoms, 100 k-points): 29 to 49 s each on 4 vCPUs (AMD EPYC), summing to 5.6 min.", "Together these used 32 vCPU-minutes."]}}